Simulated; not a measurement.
{"formula": "BaZrO3", "space_group": "Pm-3m", "property": "large polarons", "method": {"name": "r²SCAN, by Fröhlich's model and Feynman's solution of it, from the band masses, the Born charges and the vibrations at Γ", "program": "dft", "known_error": "In our tests on six simple semiconductors and halides, the electrons' coupling lay within 20% of the value that follows from measurements in five (listed by Devreese, arXiv:cond-mat/0004497) and was half of it in CuCl (whose measured phonon we took from memory), and holes, edges of d or f bands and compounds of Pb, Bi or Po weren't tested."}, "notes": ["Masses are in electron masses, at the polar phonons' energy from each band edge, and α is the Fröhlich coupling. The model leaves out short-range forces, which can trap a carrier whatever its α.", "The remaining notes are on the crystal's structure and ground state.", "The gap in r²SCAN is typically 20 to 30% too narrow, by our tests."], "values": {"electron_frohlich_coupling": 2.26, "electron_polaron_binding_meV": 162, "electron_polaron_mass_m_e": 0.94, "hole_frohlich_coupling": 3.92, "hole_polaron_binding_meV": 287, "hole_polaron_mass_m_e": 5.2, "mean_longitudinal_polar_phonon_meV": 69}, "structure": {"cell": {"a": 4.205}, "sites": [["Ba", "1a", 0, 0, 0], ["Zr", "1b", 0.5, 0.5, 0.5], ["O", "3c", 0, 0.5, 0.5]], "relaxed_in": "r²SCAN", "starting_structure": "a calculated one from the Open Quantum Materials Database"}, "ground_state": {"method": "r²SCAN", "program": "dft", "energy_above_hull_meV_per_atom": 0, "magnetic_order": "none"}, "notes_on_the_results": {"notes": ["ε∞ is 4.48 and ε₀ is 54.3, and 1/ε∞ − 1/ε₀, as a mean over directions, is 0.205. The longitudinal polar modes that screen most lie between 47 and 86 meV.", "Electrons, at Γ: the conductivity mass is 0.59, and α uses ⟨√m⟩² = 0.60, over 3 bands. Summed over the polar modes, α is 2.26, and with a mean phonon of 69 meV the length √(ħ/2mω) is 9.6 Å. The polaron is bound by 162 meV, and its mass is 0.94. The bands' mixing, which is left out, would make the polaron heavier. By direction and band, the masses run from about 0.37 to 1.9 or more, so one mass stands for them only roughly.", "Holes, at R: the conductivity mass is 2.0, and α uses ⟨√m⟩² = 1.8, over 3 bands. Summed over the polar modes, α is 3.92, and with a mean phonon of 69 meV the length √(ħ/2mω) is 5.5 Å. The polaron is bound by 287 meV, and its mass is 5.2. The bands' mixing, which is left out, would make the polaron heavier. By direction and band, the masses run from about 0.89 to 9.7 or more, so one mass stands for them only roughly. So heavy a carrier, with so short a length, may really be a small polaron, which this model doesn't describe. At 0.75 Å⁻¹ from this edge the band is still within 0.05 eV of it, where even the heaviest fitted mass would put it 0.22 eV away. So these carriers are heavier along that way than the model takes them to be, and their values are rough.", "The remaining notes are on the crystal's structure and ground state.", "The crystal's relaxation began in space group P4mm with 5 atoms in the primitive cell, and ended within 0.03 Å of the higher symmetry of space group Pm-3m."]}, "run_times": {"this_property": ["r²SCAN DFPT Γ-point phonons, permittivity and Born charges with their ground state (5 atoms, 128 k-points, 128-point k-mesh for the field's response in a reduced basis, 768-point k-mesh for the sum of the electric susceptibility): 50 s on 4 vCPUs (AMD EPYC).", "r²SCAN single point with band energies, 2 runs (5 atoms, 128 k-points, bands at 49 k-points): 10 to 11 s each on 4 vCPUs (AMD EPYC).", "Together these used 4.7 vCPU-minutes."]}}